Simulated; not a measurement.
{"compound": "Al2(C9H10NO)2(Me)4", "formula": "C22H32Al2N2O2", "g_per_mol": 410.5, "ligands_with_charges_guessed_from_their_bond_lengths": {"C9H10NO": "[O-]C1CCCc2cccnc21, bound by 1 N and 1 O to 2 metal atoms", "Me": "[CH3-], bound by 1 C"}, "crystal": "The start is a measured structure (at 173 K, Zhang et al., 2017, doi:10.1039/C7DT01720K; COD 7043120). Some of its sites were disordered, and only one of each was kept. As it's used here, it's in C2 and is made of molecules, with 1 C22H32Al2N2O2 in a primitive cell.", "method": "Plane-wave PAW DFT in VASP 6.6.1, at 520 eV, without spin–orbit coupling. rev-vdW-DF2 relaxed the crystal, with its cell and in its starting symmetry unless a mode at Γ proved clearly unstable, and the free molecule. r²SCAN-D4, r²SCAN+rVV10 and, in all but the dearest crystals, PBE0-D4 are single points on those structures. The compound is taken to stay this crystal and to evaporate whole: melting, other crystal forms, the loss of a ligand and decomposition weren't calculated, so a value doesn't show that it can be sublimed. Each molecule is in a cube that keeps it over 9 Å from its images, with a dipole correction. The crystal's k-mesh is 2×2×2 for its energies, in a primitive cell of 8.1×8.9×9.2 Å. PBE0's exact exchange is cut off at 7 Å in both phases. No other size of molecule was tried in the vapour. Its vibrations weren't calculated, so it has no vapour pressure, and the crystal's stability is untested.", "known_errors": ["In a check against measurements, rev-vdW-DF2 met our marks for enthalpies and temperatures, but missed our mark for changes between like compounds. They're mostly halides, carbonyls, cyclopentadienyls and β-diketonates, with no amide or alkoxide. Some vibrations, single points and gases' shapes were redone after its first scores.", "On 69 measured crystals the enthalpy's mean error was 13% in rev-vdW-DF2, 13% in r²SCAN-D4, 19% in r²SCAN+rVV10 and 11% in PBE0-D4, with biases of +8%, +3%, +17% and +3%. Part of that is the measurements', as two of one compound differ by 13% on average, in the 39 that have several. In rev-vdW-DF2 the change between 92 like pairs was off by 14 kJ/mol (81% of its mean size), with the right sign in 40 of the 53 changes of 10 kJ/mol or more.", "On 29, the kelvins at which a measured pressure is reached were off by 8%, 12%, 8% and 12%, in that order of methods, and the pressures by a mean 1.0, 1.6, 1.0 and 1.7 powers of ten. For the 16 metal-organics, hypothetical packings included, log10 of the calculated pressure over the measured one averaged +1.2, +1.9, +0.1 and +2.4, and 9 M(acac)3's entropies of sublimation were 12 to 20% too high, which r²SCAN+rVV10's high enthalpies offset.", "Hypothetical packings were off by 24% in 25 enthalpies and 15% in 6 temperatures, in rev-vdW-DF2. The worst temperature, ZrBr4's, was off by -44%.", "A second DFT program, our DFT code, repeated 44 early crystals' static energies on the same structures. It differed by a mean 1.5% in r²SCAN+rVV10, but was always lower in rev-vdW-DF2: by 4 to 7% for compounds with carbon, and by up to 18% for halides.", "In small crystals, 680 eV (six tested) or finer grids (five) moved the static energies by 0.6% at most. Another 3 Å on the least vacuum and the mesh's least repeat (eleven) moved them by up to 0.3%, or 2% in SbI3. A larger cell for the vibrations moved six crystals' entropies by up to 1.6%, and their lowest optical modes by up to 7%, but in 39 whose first cell had forces of over 0.04 eV/Å it moved the entropy by up to 6%, and in 17 of those a low mode by 10 to 58%. ", "For a random 30 early molecules of over 35 atoms, a longer search of the gas's shapes, from another seed, gained at most 0.6 kJ/mol (0.3% of the static energy). "], "spin": {"net_unpaired_electrons": "0", "about": "No other spin of the crystal's own molecule was calculated. The monomer's spin was chosen separately."}, "sublimation": [{"change": "Al2(C9H10NO)2(Me)4, crystal → Al2(C9H10NO)2(Me)4, gas", "static_energy_kJ_per_mol": {"rev-vdW-DF2": 181.9, "r²SCAN-D4": 168.5, "r²SCAN+rVV10": 185.7, "PBE0-D4": 163.9, "range": "21.8 kJ/mol, 12% of their mean size"}, "enthalpy_at_298_K_kJ_per_mol_guessed_as_2RT_less": {"rev-vdW-DF2": 176.9, "r²SCAN-D4": 163.6, "r²SCAN+rVV10": 180.8, "PBE0-D4": 158.9, "range": "21.9 kJ/mol, 13% of their mean size"}}, {"change": "1/2 Al2(C9H10NO)2(Me)4, crystal → AlC11H16NO (the monomer), gas", "static_energy_kJ_per_mol": {"rev-vdW-DF2": 157.2, "r²SCAN-D4": 156.0, "r²SCAN+rVV10": 166.5, "PBE0-D4": 151.6, "range": "14.9 kJ/mol, 9% of their mean size"}, "enthalpy_at_298_K_kJ_per_mol_guessed_as_2RT_less": {"rev-vdW-DF2": 152.2, "r²SCAN-D4": 151.1, "r²SCAN+rVV10": 161.5, "PBE0-D4": 146.7, "range": "14.8 kJ/mol, 10% of their mean size"}}], "parts_of_the_first_static_energy_kJ_per_mol": {"parting_the_rigid_molecules_in_rev-vdW-DF2": 185.2, "their_relaxing_in_the_gas_in_rev-vdW-DF2": -3.3, "the_D4_term_of_r²SCAN-D4": 102.2, "the_D4_term_of_PBE0-D4": 163.5}, "in_rev-vdW-DF2": {"mean_bonds_Å": {"measured": {"Al–N": 2.142, "Al–O": 1.904, "Al–C": 1.981}, "relaxed_crystal": {"Al–N": 2.141, "Al–O": 1.923, "Al–C": 2.001}, "gas": {"Al–N": 2.164, "Al–O": 1.925, "Al–C": 1.994}}, "crystal": {"density_g_per_cm3": 1.267, "short_contacts_between_molecules_Å": {"C···H": 2.68, "H···H": 2.21, "N···H": 2.85}, "space_group": "C2", "hall_symbol": "C 2y", "cell_Å_and_degrees": [16.646, 8.07, 8.908, 90.0, 116.0, 90.0], "fractional_sites": "Al 0.0741 0.0005 0.1765; O 0.0561 0.9868 0.9528; N 0.2080 0.0170 0.2031; C 0.3672 0.9997 0.3438; C 0.3712 0.9972 0.1907; C 0.2840 0.0069 0.3449; C 0.2924 0.0073 0.0416; C 0.2122 0.0221 0.0556; C 0.2922 0.9930 0.8727; C 0.1227 0.0442 0.9068; C 0.2015 0.0325 0.7264; C 0.1230 0.9624 0.7527; C 0.0787 0.2201 0.2851; C 0.0928 0.7908 0.3067; H 0.4271 0.9933 0.4623; H 0.4358 0.9875 0.1867; H 0.2774 0.0033 0.4616; H 0.3118 0.8645 0.8600; H 0.3450 0.0726 0.8681; H 0.1130 0.1797 0.8808; H 0.1935 0.1682 0.7098; H 0.1994 0.9829 0.6096; H 0.0592 0.9874 0.6428; H 0.1290 0.8268 0.7708; H 0.1469 0.2546 0.3767; H 0.0366 0.2219 0.3530; H 0.0544 0.3221 0.1926; H 0.1635 0.7548 0.3803; H 0.0623 0.7972 0.3946; H 0.0594 0.6866 0.2210"}, "gas": {"Al2(C9H10NO)2(Me)4": {"search": "The learned potential OrbMol-v2 relaxed 16 shaken starts, with any groups turned, and no other isomer tried. DFT relaxed the shape that it has in the crystal's start, and the potential's lowest. They ended within 0.3 kJ/mol.", "ligand_atoms_at_bonding_distance": "Al has 2 C and 1 N and 2 O (×2)", "dipole_D": 0.01, "structure_Å": "Al 1.077 -0.957 0.481; Al -1.084 0.942 -0.496; O -0.683 -0.405 0.876; O 0.744 0.546 -0.738; N 0.494 -2.360 2.022; N -0.564 2.201 -2.178; C 0.829 -3.913 3.801; C -0.764 4.061 -3.657; C -0.481 -3.706 4.234; C 0.568 3.907 -4.038; C 1.289 -3.202 2.698; C -1.291 3.196 -2.704; C -1.320 -2.831 3.537; C 1.337 2.872 -3.498; C -0.784 -2.206 2.404; C 0.701 2.017 -2.589; C -2.712 -2.494 4.019; C 2.811 2.720 -3.798; C -1.584 -1.275 1.524; C 1.388 0.826 -1.961; C -3.526 -1.667 3.015; C 3.417 1.418 -3.257; C -2.673 -0.586 2.342; C 2.890 1.082 -1.859; C 1.369 -2.389 -0.878; C 2.549 -0.220 1.601; C -1.547 2.513 0.636; C -2.449 -0.081 -1.533; H 1.496 -4.597 4.328; H -1.382 4.858 -4.073; H -0.852 -4.217 5.127; H 1.020 4.602 -4.751; H 2.318 -3.286 2.343; H -2.313 3.298 -2.331; H -2.607 -1.923 4.961; H -3.250 -3.419 4.288; H 3.332 3.582 -3.341; H 2.982 2.807 -4.885; H -2.096 -1.903 0.757; H 1.247 -0.039 -2.651; H -3.936 -2.333 2.234; H -4.391 -1.216 3.525; H 3.172 0.584 -3.940; H 4.515 1.500 -3.248; H -3.287 0.048 1.684; H -2.202 0.074 3.094; H 3.071 1.914 -1.154; H 3.391 0.190 -1.452; H 1.827 -3.298 -0.449; H 2.017 -2.083 -1.719; H 0.410 -2.710 -1.329; H 3.243 -0.993 1.978; H 3.163 0.531 1.077; H 2.133 0.285 2.493; H -2.283 3.190 0.167; H -1.954 2.235 1.622; H -0.644 3.121 0.831; H -3.025 0.557 -2.225; H -3.191 -0.603 -0.902; H -1.972 -0.862 -2.156"}, "AlC11H16NO (the monomer)": {"search": "The learned potential OrbMol-v2 relaxed 24 shaken starts, with its groups turned and its ligands swung about the metal. DFT relaxed the shape that it has in the crystal's start, and the potential's lowest. They ended within 0.3 kJ/mol.", "net_unpaired_electrons": 0, "ligand_atoms_at_bonding_distance": "Al has 2 C and 1 N and 1 O", "dipole_D": 6.68, "structure_Å": "Al -1.047 -1.449 1.188; O -1.876 -0.456 -0.045; N 0.638 -0.468 0.611; C 2.945 -0.021 0.220; C 2.595 0.960 -0.709; C 1.934 -0.733 0.852; C 1.251 1.246 -0.963; C 0.294 0.519 -0.244; C 0.823 2.224 -2.033; C -1.206 0.719 -0.388; C -0.687 2.504 -2.048; C -1.507 1.236 -1.796; C -1.364 -0.935 3.070; C -0.820 -3.355 0.737; H 3.989 -0.252 0.432; H 3.376 1.499 -1.254; H 2.144 -1.543 1.553; H 1.125 1.795 -3.008; H 1.394 3.163 -1.931; H -1.475 1.547 0.319; H -0.930 3.247 -1.268; H -0.961 2.964 -3.011; H -2.586 1.434 -1.880; H -1.258 0.447 -2.528; H -0.587 -1.335 3.746; H -2.328 -1.323 3.441; H -1.385 0.159 3.213; H -1.764 -3.914 0.857; H -0.493 -3.502 -0.306; H -0.082 -3.855 1.389"}}}, "run_times": ["r²SCAN single point on a molecule, to choose its spin, in VASP, 2 runs (30 to 60 atoms): 47 to 94 s each on 16 vCPUs (AMD EPYC).", "rev-vdW-DF2 relaxation of a crystal and its cell in VASP (60 atoms): 695 s on 16 vCPUs (AMD EPYC).", "single points on a crystal, up to r²SCAN+rVV10, in VASP (60 atoms): 263 s on 16 vCPUs (AMD EPYC).", "single points on a crystal, up to PBE0, in VASP (60 atoms): 4,129 s on 16 vCPUs (AMD EPYC).", "rev-vdW-DF2 single point on a molecule in its crystal's shape, in VASP (60 atoms): 127 s on 16 vCPUs (AMD EPYC).", "a search of a molecule's shapes, with the learned potential OrbMol-v2, 3 runs (30 to 60 atoms): 41 to 78 s each on 8 vCPUs (Intel Xeon).", "rev-vdW-DF2 relaxation of a molecule in VASP, 4 runs (30 to 60 atoms): 300 to 1,328 s each on 16 vCPUs (AMD EPYC, Intel Xeon).", "single points on a molecule, up to r²SCAN+rVV10, in VASP, 2 runs (30 to 60 atoms): 286 to 554 s each on 16 vCPUs (AMD EPYC, Intel Xeon).", "single points on a molecule, up to PBE0, in VASP, 2 runs (30 to 60 atoms): 221 to 331 s each on 16 vCPUs (AMD EPYC)."]}